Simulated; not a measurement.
{"formula": "Pt3Au2", "space_group": "R-3m", "property": "relaxed structure and formation energy", "method": {"name": "r²SCAN", "program": "our DFT code", "known_error": "On alloys and other crystals with few anions or none in our tests, it missed measured formation enthalpies by 0.05 eV per atom and volumes by 1.5% on average. Its competing phases and elements may have used one too. Put on one zero, their energies agreed within 0.13 meV per atom in nine of ten, but about one magnetic run in fifty ended in another state."}, "notes": ["A learned potential took the relaxation's first steps, and DFT finished it. No distortion of lower symmetry was looked for, except any that an order of spins or orbitals brings, so the crystal may be unstable against one.", "The values with spin–orbit coupling rest on a further run, with no atom moved. All the others leave it out. In our tests on six compounds, our DFT code and VASP differed by 0.01 eV per atom on average in the coupling's effect on the formation energy.", "The hull is built from a list of measured and predicted phases of these elements, in the same method. Most of those were relaxed by a learned potential and then loosely by DFT, which in a few left the potential's cell as it was.", "In our tests the cohesive energies of 22 transition metals missed by 0.4 eV per atom on average, and a compound carries its elements' errors in proportion.", "The states at the Fermi level are averaged over about 0.1 eV.", "A label such as Pt1 counts that element's sites, in the structure's order.", "The formation energy is relative to fcc Pt and fcc Au.", "Our list of phases has no other structure of this formula, so none was compared."], "caution": "Some of these results are doubtful; see the notes after them.", "values": {"formation_energy_eV_per_atom": 0.034, "energy_above_hull_meV_per_atom": 34, "cohesive_energy_eV_per_atom": 4.74, "band_gap_eV": 0.0, "states_at_fermi_level_per_eV_per_atom": 1.03, "unenhanced_sommerfeld_coefficient_mJ_per_K2_per_mol_of_atoms": 2.43, "density_g_per_cm3": 20.2, "volume_Å3_per_atom": 16.1, "magnetic_order": "none", "list_of_orders": [{"order": "parallel spins (0.2 μB on Pt)", "energy_meV_per_magnetic_atom": -2.0}, {"order": "no moments", "energy_meV_per_magnetic_atom": 0}], "formation_energy_with_spin_orbit_eV_per_atom": 0.019, "band_gap_with_spin_orbit_eV": 0.0, "states_at_fermi_level_with_spin_orbit_per_eV_per_atom": 0.95, "dimensions_of_bonding": 3, "is_polar": false, "nearest_neighbours_Å": {"Pt–Pt": 2.8, "Au–Au": 2.81}, "neighbours": {"Pt1": "6 Pt at 2.81 Å and 6 Au at 2.87 Å [cuboctahedron]", "Pt2": "9 Pt (3 at 2.80 and 6 at 2.81 Å) and 3 Au at 2.87 Å [cuboctahedron]", "Au": "6 Au at 2.81 Å and 6 Pt at 2.87 Å [cuboctahedron]"}, "lowest_mixture_of_other_formulas": [{"formula": "Pt", "share_of_atoms": 0.6}, {"formula": "Au", "share_of_atoms": 0.4}], "energy_above_that_mixture_meV_per_atom": 34}, "structure": {"cell": {"a": 2.813, "c": 35.239}, "sites": [["Pt", "3a", 0, 0, 0], ["Pt", "6c", 0, 0, 0.1991], ["Au", "6c", 0, 0, 0.4006]], "relaxed_in": "r²SCAN", "before_relaxation": {"source": "a calculated one from the Alexandria database", "space_group": "R-3m", "cell": {"a": 2.835, "c": 35.527}, "sites": [["Pt", "3a", 0, 0, 0], ["Pt", "6c", 0, 0, 0.1991], ["Au", "6c", 0, 0, 0.4004]]}}, "notes_on_the_results": {"notes": ["The relaxed crystal is itself among the listed phases, one from Alexandria.", "This is the lowest state found from eight collinear starts. The list's distances and energies, per magnetic atom, are from rougher runs with fewer k-points, on the structure relaxed from parallel spins. With the two compared states relaxed and with the full k-points, the lowest of them loses its moments. The atoms that count as magnetic here are 2/3 of the Pt."]}, "run_times": {"relaxation_and_ground_state": ["The learned potential PET-MAD, first guess at the structure, which DFT may not use (5 atoms): 9 s on 4 vCPUs (AMD EPYC).", "Our DFT code, r²SCAN single point, 14 runs: from 7 s (5 atoms, 128 k-points, spin-polarised) to 38 s (10 atoms, 256 k-points, spin-polarised, light settings) on 4 vCPUs (AMD EPYC), summing to 3.3 min.", "Our DFT code, r²SCAN single point, 9 runs (10 atoms, spin-polarised): from 10 s (200 k-points, light settings) to 44 s (784 k-points) on 16 vCPUs (AMD EPYC), summing to 3.4 min.", "Our DFT code, r²SCAN relaxation, 5 runs: from 8 s (5 atoms, 1,323 k-points, 5 steps) to 28 s (10 atoms, 784 k-points, 5 steps) on 16 vCPUs (AMD EPYC), summing to 69 s.", "Our DFT code, r²SCAN single point with band energies (5 atoms, 675 k-points, bands at 280 k-points): 22 s on 4 vCPUs (AMD EPYC).", "Our DFT code, r²SCAN single point with density of states (5 atoms, 200 k-points, 1,600-point k-mesh for the density of states): 9 s on 4 vCPUs (AMD EPYC).", "Our DFT code, r²SCAN+SOC single point with density of states (5 atoms, 200 k-points, 1,600-point k-mesh for the density of states): 11 s on 16 vCPUs (AMD EPYC).", "Together these used 91 vCPU-minutes."]}}